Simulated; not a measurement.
{"formula": "Mg4Ir2In5", "space_group": "P2/m", "property": "Mössbauer parameters", "of": {"nucleus": "193Ir"}, "method": {"name": "r²SCAN", "program": "dft", "known_error": "These runs use's own PAW data, which differ from the ground state's."}, "notes": ["Spin–orbit coupling is left out, which can move the gradients at and beside Ir and In. In our tests it moved some heavy elements' by next to nothing, and Bi's in Bi₂Se₃ by over half."], "values": {"sites": {"Ir": {"isomer_shift_mm_per_s": -0.2, "quadrupole_splitting_mm_per_s": -0.8, "Vzz_1e21_V_per_m2": -5.09, "asymmetry": 0.36, "Vzz_axis": "at 36° to its shortest bond (to Mg)"}}}, "structure": {"cell": {"a": 7.599, "b": 3.123, "c": 9.639, "beta": 92.2}, "sites": [["Mg", "2m", 0.3054, 0, 0.1427], ["Mg", "2m", 0.3096, 0, 0.5601], ["Ir", "2n", 0.4162, 0.5, 0.3523], ["In", "1b", 0, 0.5, 0], ["In", "2n", 0.052, 0.5, 0.3388], ["In", "2n", 0.345, 0.5, 0.8487]], "relaxed_in": "r²SCAN", "starting_structure": "a calculated one from the Alexandria database"}, "ground_state": {"method": "r²SCAN", "program": "dft", "energy_above_hull_meV_per_atom": 71, "magnetic_order": "none"}, "notes_on_the_results": {"notes": ["The parameters are for atoms at rest. Velocities are for the γ ray of 73 keV. The splitting has the sign of eQVzz, for the ground level's tabulated quadrupole moment Q of +751 mb (Stone, IAEA, INDC(NDS)-0833, 2021).", "At Ir, a coarser mesh of k-points changes the quadrupole splitting by 0.07 mm/s.", "By Löwdin's projections in the DFT code, Ir's d orbitals hold 8.55 electrons, and dxy + dx²−y² − (dxz + dyz)/2 − dz² is −0.06, with z along the axis of Vzz. These counts move charge from anions to cations, so they compare only between sites with like neighbours, and to about 0.03 electron. A positive imbalance makes Vzz more positive, but uneven p orbitals, which aren't counted, often outweigh it.", "The isomer shift is against Ir metal, from the density at the nucleus by a straight line that is fitted to the measured shifts of 7 sites. So few sites make the known error itself unsure, and five of them are complex ions, which we calculated in salts of our own choice."]}, "run_times": {"this_property": ["r²SCAN single point with electric field gradients (11 atoms, 840 k-points): 90 s on 4 vCPUs (Intel Xeon).", "r²SCAN single point with electric field gradients on a coarser k-mesh as a check (11 atoms, 400 k-points): 39 s on 4 vCPUs (Intel Xeon).", "r²SCAN single point (11 atoms, 400 k-points): 18 s on 16 vCPUs (AMD EPYC).", "Together these used 13 vCPU-minutes."]}}